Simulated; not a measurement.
{"formula": "Cd2OTe", "space_group": "I-42d", "property": "Seebeck coefficient against doping and temperature", "of": {"carriers": "holes"}, "method": {"name": "Boltzmann equation at a constant relaxation time, on HSE06's bands with spin–orbit coupling, as our own script fitted them to its levels and r²SCAN's", "program": "The DFT code and BoltzTraP2 26.3.1", "known_error": "In our tests on five undoped semimetals at 300 K, it had the wrong sign in two, and missed the measured coefficients by 8 to 79 μV/K, while it gave another, Fe₂VAl, a false gap of about 1 eV. In later tests with the DFT code on ScAs and WSi₂, whose bands overlap by over 1 eV, it had the right signs, and missed their small coefficients by up to 7 μV/K. In our tests on 16 doped crystals with gaps under 1 eV in r²SCAN, it missed 66 measured coefficients by 20 μV/K in the median, and nine in ten by under 70."}, "notes": ["BoltzTraP2 interpolated the bands from 123 k-points that symmetry leaves distinct, and misses further points near the edges by about 1 meV.", "The undoped values hang on the gap, and the coefficient above all on the assumption that electrons and holes have the same relaxation time. At 300 K they hold only for a perfect crystal, since a real one's defects can outnumber so few carriers.", "Each mass is that of one parabolic band with as many holes and the same conductivity or Seebeck coefficient. Those are of the holes alone, and count the undoped crystal's own among them.", "The values without an axis are for grains of all orientations side by side.", "While one sign of carrier conducts, the coefficient depends on how the relaxation time changes with energy, and not on its length. The second set of values has scattering in proportion to the density of states, which in doped crystals missed measurements by more, nearly always falling short, and sometimes had the wrong sign.", "The highest power factor is sought among the dopings of 10¹⁷ to 10²¹ per cm³ that give the coefficient the carriers' own sign, and leave the Fermi level within 0.5 eV of the gap.", "Doping only moves the Fermi level in the static crystal's bands, which is crude at 10²¹ per cm³. Phonon drag and polarons are left out, and whether the crystal can be so doped or so heated isn't calculated.", "The remaining notes are on the crystal's structure and ground state.", "The gap of an oxide of Zn, Cd, In or tetravalent Sn in r²SCAN is often half the real one."], "caution": "Some of these results are doubtful; see the notes after them.", "structure": {"cell": {"a": 5.796, "c": 11.328}, "sites": [["Cd", "8d", 0.1557, 0.25, 0.125], ["O", "4a", 0, 0, 0], ["Te", "4b", 0, 0, 0.5]], "relaxed_in": "r²SCAN", "starting_structure": "a calculated one from the Alexandria database"}, "values": {"net_doping_per_cm3": [1e+18, 1e+19, 1e+20, 1e+21], "seebeck_coefficient_microvolt_per_K": {"300 K": [651, 454, 265, 100], "600 K": [-127, 486, 341, 149], "900 K": [-175, -16, 350, 175]}, "seebeck_coefficient_with_scattering_by_density_of_states_microvolt_per_K": {"300 K": [502, 357, 183, 78], "600 K": [-336, -429, 191, 119], "900 K": [-178, -244, -307, 114]}, "seebeck_coefficient_by_axis_microvolt_per_K": {"a": {"300 K": [645, 448, 260, 99], "600 K": [-172, 473, 341, 152], "900 K": [-191, -61, 347, 179]}, "c": {"300 K": [656, 459, 269, 100], "600 K": [-66, 498, 340, 147], "900 K": [-150, 43, 353, 171]}}, "conductivity_over_relaxation_time_1e18_per_ohm_m_s": {"300 K": [0.019, 0.19, 1.8, 17], "600 K": [0.085, 0.18, 1.7, 16], "900 K": [0.82, 0.49, 1.5, 14]}, "conductivity_over_relaxation_time_by_axis_1e18_per_ohm_m_s": {"a": {"300 K": [0.014, 0.14, 1.3, 12], "600 K": [0.073, 0.13, 1.2, 11], "900 K": [0.74, 0.42, 1.1, 10]}, "c": {"300 K": [0.028, 0.28, 2.8, 27], "600 K": [0.11, 0.27, 2.6, 24], "900 K": [0.98, 0.64, 2.3, 21]}}, "undoped_seebeck_coefficient_microvolt_per_K": {"300 K": -568, "600 K": -265, "900 K": -180}, "undoped_seebeck_coefficient_with_scattering_by_density_of_states_microvolt_per_K": {"300 K": -614, "600 K": -270, "900 K": -168}, "undoped_seebeck_coefficient_by_axis_microvolt_per_K": {"a": {"300 K": -587, "600 K": -280, "900 K": -194}, "c": {"300 K": -542, "600 K": -243, "900 K": -160}}, "undoped_conductivity_over_relaxation_time_1e18_per_ohm_m_s": {"300 K": 0.001, "600 K": 0.15, "900 K": 0.9}, "undoped_conductivity_over_relaxation_time_by_axis_1e18_per_ohm_m_s": {"a": {"300 K": 0.00088, "600 K": 0.13, "900 K": 0.82}, "c": {"300 K": 0.0013, "600 K": 0.18, "900 K": 1.1}}, "undoped_carriers_of_each_sign_per_cm3": {"300 K": 3100000000000000.0, "600 K": 5.3e+17, "900 K": 3.6e+18}, "fermi_level_below_the_valence_band_top_eV": {"300 K": [-0.12, -0.06, 0.0, 0.1], "600 K": [-0.3, -0.19, -0.07, 0.08], "900 K": [-0.41, -0.33, -0.16, 0.04]}, "conductivity_mass_in_electron_masses": {"300 K": [1.5, 1.5, 1.5, 1.6], "600 K": [1.7, 1.7, 1.7, 1.8], "900 K": [1.9, 1.9, 1.9, 2.1]}, "seebeck_mass_in_electron_masses": {"300 K": [3.4, 3.4, 3.6, 3.6], "600 K": [3.3, 3.3, 3.3, 3.0], "900 K": [2.8, 2.8, 2.8, 2.6]}, "highest_power_factor_over_relaxation_time_1e10_W_per_m_K2_s": {"300 K": 19, "600 K": 35, "900 K": 42}, "doping_at_that_power_factor_per_cm3": {"300 K": 5e+20, "600 K": 7e+20, "900 K": 9e+20}, "seebeck_coefficient_at_that_power_factor_microvolt_per_K": {"300 K": 144, "600 K": 174, "900 K": 185}, "gap_of_these_bands_eV": 0.41}, "ground_state": {"method": "r²SCAN", "program": "dft", "energy_above_hull_meV_per_atom": 125, "magnetic_order": "none"}, "notes_on_the_results": {"notes": ["The bands are r²SCAN's, corrected by a fit to HSE06's own levels at 37 k-points. Near the edges the fit misses a point that is left out of it by about 4 meV, on average.", "The bands have a gap of 0.41 eV, against a gap of 0.03 eV in r²SCAN with spin–orbit coupling. HSE06 was made self-consistent on a thin k-mesh, which can widen a narrow gap by about 0.05 eV.", "Within 0.3 eV of their top, the valence bands have maxima at a point near k = (0.25, 0.25, 0) (4 valleys, in one spin–orbit branch) and at a point near k = (0.24, 0.24, 0) (4 valleys, in one spin–orbit branch, 0.04 eV lower). Here k is in the reciprocal axes of the conventional cell. Valleys with a barrier of under 15 meV between them count as one. Where the coupling parts the spins, a valley that is named for a point may lie beside it.", "The undoped crystal's own electrons and holes change the coefficient by 10 μV/K or more up to 10¹⁹ per cm³ at 600 K and up to 10²⁰ at 900 K, and the second set's often at heavier doping and lower temperature too. Those values, of which some even have their sign reversed, hang on the gap, and on giving electrons and holes the same relaxation time.", "The remaining notes are on the crystal's structure and ground state.", "Spin–orbit coupling takes the ground state's density of states at the Fermi level from 0.00 to 0.05 per eV per atom."]}, "run_times": {"this_property": ["r²SCAN+SOC single point with band energies, 8 runs (8 atoms, 245 k-points): from 9 s (bands at 5 k-points) to 30 s (bands at 86 k-points) on 16 vCPUs (AMD EPYC), summing to 2.1 min.", "Gaussian-process model of a hybrid's correction to the bands, 3 runs: 1 s each on 4 vCPUs (Intel Xeon), summing to 3 s.", "HSE06+SOC single point with band energies, 2 runs (8 atoms, 16 k-points, light settings): 1.7 min (bands at 14 k-points) and 1.8 min (bands at 18 k-points) on 16 vCPUs (AMD EPYC).", "BoltzTraP2, band interpolation and Boltzmann transport (8 atoms, 8 bands, 123 irreducible k-points): 6 s on 4 vCPUs (Intel Xeon).", "BoltzTraP2, band interpolation and search for valleys (8 atoms, 8 bands, 123 irreducible k-points): 6 s on 4 vCPUs (Intel Xeon).", "Together these used 91 vCPU-minutes."]}}